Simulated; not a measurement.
{"formula": "NiPd2Ag", "space_group": "P4/mmm", "property": "magnetic ground state among collinear orders", "method": {"name": "r²SCAN", "program": "dft", "known_error": "On metals of V to Ni other than oxides and halides in our tests, it told rightly whether a magnet has a net moment or is an antiferromagnet in 82 of 96, made strong magnets' net moments 14% too large on average, and gave moments to 13 of 22 that have no magnetic order. Its competing phases and elements may have used any of our builds. Put on one zero, their energies agreed within 0.13 meV per atom in nine of ten, but about one magnetic run in fifty ended in another state."}, "notes": ["The moments are spins alone, and a site's is that within a sphere whose radius is about 0.4 of its atom's shortest bond.", "Plain r²SCAN's moments in the antiferromagnetic metals that we tested were about right where the measured ones are large, but 1 to 2 μB too high where those are about 2 μB or less. Plain r²SCAN also gives moments, small or large, to many metals that have no magnetic order."], "caution": "Some of these results are doubtful; see the notes after them.", "values": {"magnetic_order": "antiferromagnetic", "kind_of_order_is_decided_in_this_method": false, "net_moment_μB_per_formula_unit": 0.0, "site_moments_μB": {"Ni": [1.08, -1.08], "Pd": [0.25, -0.25]}, "list_of_orders": [{"order": "parallel spins", "energy_meV_per_magnetic_atom": 0}, {"order": "the ground state's order (spins opposed in none of the Ni–Ni pairs at 2.81 Å and all at 7.35 Å)", "energy_meV_per_magnetic_atom": 11.1}, {"order": "spins opposed in all of the Ni–Ni pairs at 2.81 Å and none at 7.35 Å", "energy_meV_per_magnetic_atom": 52}, {"order": "spins opposed in 1/4 of the Ni–Ni pairs at 2.81 Å and none at 7.35 Å", "energy_meV_per_magnetic_atom": 72}]}, "structure": {"cell": {"a": 2.803, "c": 7.379}, "sites": [["Ni", "1a", 0, 0, 0], ["Pd", "2h", 0.5, 0.5, 0.2208], ["Ag", "1b", 0, 0, 0.5]], "relaxed_in": "r²SCAN", "starting_structure": "a calculated one from the Alexandria database"}, "ground_state": {"method": "r²SCAN", "program": "dft", "energy_above_hull_meV_per_atom": 28}, "notes_on_the_results": {"notes": ["By their coarse meshes of k-points, the list's energies can be several meV off.", "The magnetic order is undecided, since the lowest states are too close to rank with confidence. One of them has a net moment of 1.5 μB per formula unit, and the values are for another. Spins are parallel out to 6.27 Å, and opposed in all of the Ni–Ni pairs at 7.38 Å and in all at 7.89 Å. The spins form alternating (001) layers, 7.4 Å apart.", "This is the lowest state found from nine collinear starts. The list's distances and energies, per Ni, are from rougher runs with fewer k-points, on the structure relaxed from parallel spins. With the two compared states relaxed and with the full k-points, this state lies 0.9 meV per Ni below parallel spins. The list leaves out further states, from +75 up."]}}